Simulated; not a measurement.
{"formula": "K2LiInAs2", "space_group": "Cmce", "property": "point defect", "of": {"defect": "C on As's site", "site": ["As", "8e", 0.25, 0.3987, 0.25]}, "method": {"name": "HSE06 supercell at one k-point, with the atoms held where r²SCAN+rVV10 left them after a search in PBEsol, and corrected for its size", "program": "VASP 6.6.1, with our DFT code for the band gap and the permittivities, and pydefect 0.10.1 for the correction"}, "notes": ["Charges from +1 to −1 were calculated, in a supercell of 48 atoms whose images lie 11.9 Å apart. There, at one mean-value k-point, away from Γ, VASP relaxed twelve defect structures with PBEsol, and then, with r²SCAN+rVV10, the best at each charge that the defect held. A relaxation stops, often at its first step in the second functional, once it is predicted to gain under 4 meV more in the first or 8 meV in the second, and that gain is counted. One that runs out of steps may have up to 50 meV left. The size correction (after Kumagai and Oba) uses a static permittivity of 9.0 to 14.0 by axis. Of two sites it is on the one that is lowest at a charge of −1, by 0.05 eV in PBEsol. Its other charges were started only there, and on another site its levels may differ.", "Each charge's spin was chosen at a k-point that splits degenerate levels, and in PBEsol unless another came close there, so a higher one may be the true one. Only the nearest neighbours are listed, so longer bonds may be left out.", "The remaining notes are on the crystal's structure and ground state.", "The gap in r²SCAN+rVV10 is typically 20 to 30% too narrow, by our tests."], "values": {"host_band_gap_eV": 1.42, "stable_charges": [1, 0, -1], "transition_levels": [{"charges": "+1/0", "above_valence_band_eV": 0.17, "below_conduction_band_eV": 1.24}, {"charges": "0/-1", "above_valence_band_eV": 0.76, "below_conduction_band_eV": 0.66}]}, "structure": {"cell": {"a": 12.818, "b": 15.461, "c": 6.367}, "sites": [["K", "8e", 0.25, 0.1766, 0.25], ["K", "8f", 0, 0.1741, 0.7263], ["Li", "8d", 0.3805, 0, 0], ["In", "8d", 0.1319, 0, 0], ["As", "8e", 0.25, 0.3987, 0.25], ["As", "8f", 0, 0.0984, 0.2312]], "relaxed_in": "r²SCAN+rVV10", "starting_structure": "a measured one from the Crystallography Open Database"}, "ground_state": {"method": "r²SCAN+rVV10", "program": "our DFT code", "energy_above_hull_meV_per_atom": 0, "magnetic_order": "none"}, "notes_on_the_results": {"notes": ["VASP then ran HSE06 on four of the defect's structures and on the perfect cell, with the atoms held. Those are the states that were stable in r²SCAN or might become so, and the hybrid hasn't tested any other charge. The valence-band top is the perfect cell's highest level, moved by r²SCAN's step from its k-point to the true top, and the gap of 1.4 eV is HSE06's by our DFT code.", "As the Fermi level rises through the gap, the defect's charge goes from +1 to 0, then −1. (+1/0) lies 0.17 eV above the valence-band top and 1.24 eV below the conduction-band bottom. (0/−1) lies 0.76 eV above the valence-band top and 0.66 eV below the conduction-band bottom.", "Counting from the valence-band top, the study from r²SCAN+rVV10's energies, in the same gap, has (+1/0) at 0.06 eV; (0/−1) at 0.70 eV.", "At a charge of −1, it has 2 In at 2.26 Å, 2 Li at 2.58 to 2.63 Å and 5 K at 3.33 to 3.43 Å, where As had 2 In at 2.70 Å, 2 Li at 2.79 Å and 5 K at 3.39 to 3.43 Å. At a charge of 0, with one unpaired electron and 68% of the atoms' spin on one C, it has 2 In at 2.31 Å, 2 Li at 2.65 to 2.71 Å and 5 K at 3.39 to 3.57 Å, where As had 2 In at 2.70 Å, 2 Li at 2.79 Å and 5 K at 3.39 to 3.43 Å. At a charge of +1, with two unpaired electrons and 70% of the atoms' spin on one C, it has 2 In at 2.30 Å and 2 Li at 2.56 to 2.61 Å, where As had 2 In at 2.70 Å, 2 Li at 2.79 Å and 5 K at 3.39 to 3.43 Å (of which 5 K are now 3.65 to 4.05 Å away), and lies 0.6 Å off the site."], "on_the_method": {"known_error": "Only two deep acceptors' levels were checked, which were 0.06 and 0.13 eV deeper than measured."}}, "run_times": {"this_property": ["Our DFT code, r²SCAN single point (24 atoms, 16 k-points): 22 s on 4 vCPUs (AMD EPYC).", "Our DFT code, r²SCAN single point (24 atoms, 72 k-points): 12 s on 16 vCPUs (AMD EPYC).", "Our DFT code, r²SCAN single point with band energies (24 atoms, 16 k-points, bands at 31 k-points): 12 s on 16 vCPUs (AMD EPYC).", "Our DFT code, r²SCAN single point with band energies, 3 runs (24 atoms, 16 k-points): from 27 s (bands at 9 k-points) to 31 s (bands at 5 k-points) on 4 vCPUs (AMD EPYC), summing to 86 s.", "Our DFT code, HSE06 single point with band energies (24 atoms, 45 k-points, bands at 1 k-point): 5.1 min on 32 vCPUs (AMD EPYC).", "Our DFT code, r²SCAN single point with band energies (24 atoms, 45 k-points, bands at 4 k-points): 12 s on 16 vCPUs (AMD EPYC).", "Our DFT code, r²SCAN DFPT Γ-point phonons, permittivity and Born charges with their ground state (24 atoms, 45 k-points, further k-points of its own for the field's response): 2.9 min on 16 vCPUs (AMD EPYC).", "pydefect, finite-size charge corrections, 19 runs: 2 to 3 s each on 4 vCPUs, summing to 40 s.", "Its runs, timed or not, include those on the perfect crystal, and the semilocal search for the defect's structures."]}}